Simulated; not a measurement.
{"formula": "C8H8DyNO9", "space_group": "P-1", "property": "surface energy and band edges", "of": {"face": "(1 1 0)", "termination": "O, with 3 H at 0.19 Å beneath it as cut"}, "method": {"name": "r²SCAN+rVV10 on a slab, with HSE06 for the band edges that are marked so", "program": "our DFT code", "known_error": "In our tests on ten faces, ionisation energies were on average 0.4 eV off in HSE06 and 0.8 in r²SCAN, and up to 1.1 and 1.7 too low (MgO), and seven faces' affinities 0.3 and 0.4 eV off on average, and up to 0.9 and 1.2; the surface energy is untested."}, "notes": ["Layers, chains or molecules can stay where the learned potential left them, with forces under the limit, so the outer atoms' moves are unsure.", "The band edges leave out the 4f levels of Dy, which may really lie in the gap and set the ionisation energy or the affinity.", "The slab is bare and stoichiometric. A learned potential (PET-OMat) chose its cut and starting positions, from which r²SCAN+rVV10 relaxed it, with its middle held. A reconstruction may have been missed.", "The remaining notes are on the crystal's structure and ground state.", "Dy is calculated as trivalent, with its 4f electrons held in the core, so their moment and levels are left out. Its PAW file is pslibrary's, regenerated with an added f projector that was set by agreement with VASP.", "The gap in r²SCAN+rVV10 is usually too narrow, but the 4f levels that are left out, above all Pr's and Tb's, can really lie inside a wide gap, and make the real one narrower still."], "values": {"surface_energy_J_per_m2": 0.26, "ionisation_energy_eV": 6.36, "electron_affinity_eV": 3.33, "ionisation_energy_hse06_eV": 6.79, "electron_affinity_hse06_eV": 2.94, "gap_at_face_eV": 3.03, "tensile_surface_stress_averaged_over_directions_N_per_m": 0.3, "outer_atoms_move_out_from_slab_middle_A": {"O": -0.32}}, "structure": {"cell": {"a": 6.383, "b": 9.521, "c": 9.585, "alpha": 72.32, "beta": 78.04, "gamma": 80.44}, "sites": [["N", "2i", 0.2311, 0.0539, 0.4556], ["H", "2i", 0.058, 0.3545, 0.7105], ["H", "2i", 0.0186, 0.4046, 0.3397], ["H", "2i", 0.0342, 0.248, 0.8666], ["H", "2i", 0.1008, 0.3344, 0.0998], ["H", "2i", 0.1163, 0.2111, 0.5677], ["H", "2i", 0.2654, 0.9817, 0.555], ["H", "2i", 0.2747, 1.0053, 0.8047], ["H", "2i", 0.298, 0.8402, 0.8175], ["Dy", "2i", 0.4111, 0.7116, 0.2004], ["C", "2i", 0.091, 0.2955, 0.3342], ["C", "2i", 0.1374, 0.2549, 0.2023], ["C", "2i", 0.143, 0.1912, 0.4599], ["C", "2i", 0.2258, 0.1132, 0.1977], ["C", "2i", 0.272, 0.0046, 0.331], ["C", "2i", 0.2668, 0.0742, 0.0562], ["C", "2i", 0.382, 0.4828, 0.5178], ["C", "2i", 0.4462, 0.5597, 0.9394], ["O", "2i", 0.0514, 0.6944, 0.2095], ["O", "2i", 0.262, 0.5535, 0.4265], ["O", "2i", 0.2642, 0.9376, 0.7495], ["O", "2i", 0.2787, 0.1806, 0.9355], ["O", "2i", 0.2863, 0.9416, 0.055], ["O", "2i", 0.3292, 0.3853, 0.6373], ["O", "2i", 0.3476, 0.871, 0.3451], ["O", "2i", 0.3806, 0.6825, 0.9659], ["O", "2i", 0.4333, 0.5249, 0.8261]], "relaxed_in": "r²SCAN+rVV10", "starting_structure": "a measured one from the Crystallography Open Database", "slab": {"atoms": 162, "thickness_A": 16.2, "surface_cell": {"a": 9.59, "b": 10.54, "gamma": 98.6}}}, "ground_state": {"method": "r²SCAN+rVV10", "program": "our DFT code", "energy_above_hull_meV_per_atom": 113, "magnetic_order_without_4f_moments": "none"}, "notes_on_the_results": {"notes": ["The cut breaks 2.0 Dy–O (2.34 Å) bonds per nm², besides 2.0 H···O (1.76 Å) hydrogen bonds, for the two new faces together."]}, "run_times": {"this_property": ["The learned potential PET-OMat, first guess at the structure, which DFT may not use (54 atoms): 14 s on 4 vCPUs (Intel Xeon).", "The learned potential PET-OMat, screening and relaxations of candidate slabs, 4 runs: from 6.2 min (at most 128 atoms, 1 face) to 19 min (at most 128 atoms, 8 faces) on 16 vCPUs, summing to 50 min.", "Our DFT code, r²SCAN+rVV10 relaxation in a fixed cell, 7 runs (cell with vacuum): from 77 s (108 atoms, 4 k-points, 11 steps) to 4.6 min (162 atoms, 16 k-points, 11 steps) on 16 vCPUs (Intel Xeon), summing to 18 min.", "Our DFT code, r²SCAN+rVV10 single point, 12 runs: from 17 s (54 atoms, 30 k-points) to 7.5 min (162 atoms, 36 k-points, cell with vacuum) on 16 vCPUs (Intel Xeon), summing to 18 min.", "Our DFT code, r²SCAN+rVV10 single point with band energies, 4 runs: from 8 s (54 atoms, 12 k-points, bands at 1 k-point) to 2.5 min (162 atoms, 6 k-points, bands at 14 k-points, cell with vacuum) on 16 vCPUs (Intel Xeon), summing to 5.0 min.", "Our DFT code, HSE06 single point with band energies (54 atoms, 12 k-points, bands at 2 k-points): 5.2 min on 16 vCPUs (Intel Xeon).", "Our DFT code, HSE06 single point, 3 runs (108 atoms, cell with vacuum): from 21 min (4 k-points) to 56 min (6 k-points) on 32 vCPUs, summing to 1.8 h.", "Together these used 82 vCPU-hours.", "These runs were for 3 cuts of its faces together."]}}